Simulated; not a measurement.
{"formula": "IrIn6Bi2", "space_group": "Amm2", "property": "Mössbauer parameters", "of": {"nucleus": "193Ir"}, "method": {"name": "r²SCAN+rVV10", "program": "dft", "known_error": "These runs use's own PAW data, which differ from the ground state's."}, "notes": ["Spin–orbit coupling is left out, which can move the gradients at and beside Ir, In and Bi. In our tests it moved some heavy elements' by next to nothing, and Bi's in Bi₂Se₃ by over half."], "structure": {"cell": {"a": 4.166, "b": 15.318, "c": 7.149}, "sites": [["Ir", "2a", 0, 0, 0], ["In", "2a", 0, 0, 0.3915], ["In", "2b", 0.5, 0, 0.7177], ["In", "4d", 0, 0.1618, 0.8146], ["In", "4e", 0.5, 0.1039, 0.1228], ["Bi", "4e", 0.5, 0.1977, 0.4937]], "relaxed_in": "r²SCAN+rVV10", "starting_structure": "a calculated one from the Alexandria database"}, "values": {"sites": {"Ir": {"isomer_shift_mm_per_s": -0.4, "quadrupole_splitting_mm_per_s": -0.44, "Vzz_1e21_V_per_m2": -2.77, "asymmetry": 0.39, "Vzz_axis": "along b"}}}, "ground_state": {"method": "r²SCAN+rVV10", "program": "dft", "energy_above_hull_meV_per_atom": 54, "magnetic_order": "none"}, "notes_on_the_results": {"notes": ["The parameters are for atoms at rest. Velocities are for the γ ray of 73 keV. The splitting has the sign of eQVzz, for the ground level's tabulated quadrupole moment Q of +751 mb (Stone, IAEA, INDC(NDS)-0833, 2021).", "At Ir, a coarser mesh of k-points changes the quadrupole splitting by 0.04 mm/s.", "By Löwdin's projections in the DFT code, Ir's d orbitals hold 8.22 electrons, and dxy + dx²−y² − (dxz + dyz)/2 − dz² is +0.05, with z along the axis of Vzz. These counts move charge from anions to cations, so they compare only between sites with like neighbours, and to about 0.03 electron. A positive imbalance makes Vzz more positive, but uneven p orbitals, which aren't counted, often outweigh it.", "The isomer shift is against Ir metal, from the density at the nucleus by a straight line that is fitted to the measured shifts of 7 sites. So few sites make the known error itself unsure, and five of them are complex ions, which we calculated in salts of our own choice."]}, "run_times": {"this_property": ["r²SCAN+rVV10 single point with electric field gradients (9 atoms, 1,792 k-points): 3.8 min on 4 vCPUs (Intel Xeon).", "r²SCAN+rVV10 single point with electric field gradients on a coarser k-mesh as a check (9 atoms, 792 k-points): 63 s on 4 vCPUs (Intel Xeon).", "r²SCAN+rVV10 single point (9 atoms, 384 k-points): 23 s on 16 vCPUs (AMD EPYC).", "Together these used 25 vCPU-minutes."]}}